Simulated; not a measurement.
{"formula": "TaCr2", "space_group": "Fd-3m", "property": "surface energy and work function", "of": {"face": "(1 1 0)", "termination": "half a plane of Cr, with TaCr at 1.22 Å beneath it as cut"}, "method": {"name": "r²SCAN on a slab", "program": "dft", "known_error": "In our r²SCAN tests, work functions were 0.2 eV too low on average and up to 0.7 (37 faces of 16 crystals), and five elements' mean surface energies within 21% of measurement; compounds' are untested."}, "notes": ["The slab has no spin, so any moment that Cr would take up at the face is left out.", "The surface stress is rough: in our test on one face of a metal, it went from 0.8 to 1.9 N/m with the mesh and the thickness.", "The cut leaves half of one plane on each side, and a face that ends in a whole plane can have very different values.", "The cut breaks 41.7 Ta–Cr (2.86 Å), 17.9 Cr–Cr (2.44 Å) and 6.0 Ta–Ta (2.98 Å) bonds per nm², for the two new faces together.", "The slab is bare and stoichiometric. A learned potential (PET-OMat) chose its cut and starting positions, from which r²SCAN relaxed it. A reconstruction may have been missed, and no other thickness was tried.", "The values leave out spin–orbit coupling.", "The remaining notes are on the crystal's structure and ground state.", "r²SCAN puts the magnetic metals Cr, Fe and Co too low in energy beside many of their compounds, so one that has been made can seem unstable, most of all where that element is among its competing phases."], "structure": {"origin_choice": 2, "cell": {"a": 6.893}, "sites": [["Ta", "8a", 0.125, 0.125, 0.125], ["Cr", "16d", 0.5, 0.5, 0.5]], "relaxed_in": "r²SCAN", "starting_structure": "a calculated one from the Materials Project", "slab": {"atoms": 30, "thickness_A": 12.2, "surface_cell": {"a": 4.87, "b": 6.89, "gamma": 90.0}}}, "values": {"surface_energy_J_per_m2": 3.55, "work_function_eV": 4.38, "tensile_surface_stress_averaged_over_directions_N_per_m": 3.9, "outer_atoms_move_out_from_slab_middle_A": {"Cr": -0.25}}, "ground_state": {"method": "r²SCAN", "program": "dft", "energy_above_hull_meV_per_atom": 60, "magnetic_order": "none"}, "notes_on_the_results": {"notes": ["Another cut of this face gives 3.54 J/m², as the mean of its two sides.", "Another cut of this face gives 3.53 J/m², as the mean of its two sides."]}, "run_times": {"this_property": ["The learned potential PET-OMat, screening and relaxations of candidate slabs, 4 runs (at most 112 atoms): from 46 s (1 face) to 1.7 min (7 faces) on 16 vCPUs, summing to 4.1 min.", "r²SCAN relaxation in a fixed cell, 5 runs (cell with vacuum): from 1.8 min (24 atoms, 64 k-points, 6 steps) to 79 min (60 atoms, 32 k-points, 16 steps) on 16 vCPUs, summing to 2.0 h.", "r²SCAN relaxation in a fixed cell (30 atoms, 48 k-points, cell with vacuum, 6 steps): 26 s on one H100 GPU.", "r²SCAN single point, 8 runs: from 27 s (24 atoms, 144 k-points, cell with vacuum) to 13 min (60 atoms, 72 k-points, cell with vacuum) on 16 vCPUs, summing to 29 min.", "r²SCAN single point, 3 runs (6 atoms): from 48 s (2,736 k-points) to 1.8 min (2,592 k-points) on 4 vCPUs (AMD EPYC), summing to 3.5 min.", "Together these used 41 vCPU-hours and 26 s of an H100.", "These runs were for 6 cuts of its faces together."]}}